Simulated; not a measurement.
{"formula": "Rb2In3", "space_group": "I4/mmm", "property": "electric field gradients and quadrupole couplings", "method": {"name": "r²SCAN", "program": "dft", "known_error": "In our tests on 74 crystals, 83 quadrupole couplings of various elements lay typically 10% from the measured ones, and within 25% four times in five, though small ones can be far off."}, "notes": ["The gradients are for atoms at rest. Vzz is the tensor's principal value of largest size. A coupling is the size of eQVzz/h, for the isotope's tabulated quadrupole moment Q (Stone, IAEA, INDC(NDS)-0833, 2021). A site's number counts its element's sites in the structure's order.", "Spin–orbit coupling is left out, which can move the gradients at and beside In. In our tests it moved some heavy elements' by next to nothing, and Bi's in Bi₂Se₃ by over half."], "caution": "The crystal's structure or ground state is in some doubt; see the notes after the results.", "structure": {"cell": {"a": 6.914, "c": 15.941}, "sites": [["Rb", "4d", 0, 0.5, 0.25], ["Rb", "4e", 0, 0, 0.3905], ["In", "4e", 0, 0, 0.1468], ["In", "8i", 0.2956, 0, 0]], "relaxed_in": "r²SCAN", "starting_structure": "a calculated one from the Materials Project"}, "values": {"sites": {"Rb1": {"Vzz_1e21_V_per_m2": -0.4, "asymmetry": 0.0, "isotope": "87Rb", "quadrupole_coupling_size_MHz": 1.28, "highest_NQR_line_MHz": 0.641}, "Rb2": {"Vzz_1e21_V_per_m2": 1.13, "asymmetry": 0.0, "isotope": "87Rb", "quadrupole_coupling_size_MHz": 3.65, "highest_NQR_line_MHz": 1.83}, "In1": {"Vzz_1e21_V_per_m2": -12.0, "asymmetry": 0.0, "Vzz_axis": "along c", "isotope": "115In", "quadrupole_coupling_size_MHz": 224, "highest_NQR_line_MHz": 37.3}, "In2": {"Vzz_1e21_V_per_m2": -4.27, "asymmetry": 0.2, "Vzz_axis": "at right angles to c (towards a neighbouring In)", "isotope": "115In", "quadrupole_coupling_size_MHz": 79.7, "highest_NQR_line_MHz": 13.2}}}, "ground_state": {"method": "r²SCAN", "program": "dft", "energy_above_hull_meV_per_atom": 0, "magnetic_order": "none"}, "notes_on_the_results": {"notes": ["By Löwdin's projections, In1's p orbital along the axis of Vzz holds 0.93 electrons, and the two across it 0.67 each on average; In2's p orbital along the axis of Vzz holds 0.76 electrons, and the two across it 0.76 each on average. These counts move charge from anions to cations, so they compare only between sites with like neighbours, and to about 0.03 electron. In our tests such counts followed large changes of a gradient, but not always those of about 10%.", "The remaining notes are on the crystal's structure and ground state.", "In r²SCAN, a gap as narrow as this crystal's is often half the real one, or less."]}, "run_times": {"this_property": ["r²SCAN single point with electric field gradients (10 atoms, 147 k-points): 7 s on 4 vCPUs (AMD EPYC).", "r²SCAN single point (10 atoms, 147 k-points): 10 s on 4 vCPUs (AMD EPYC).", "Together these used 68 vCPU-seconds."]}}